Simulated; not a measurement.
{"material": "amorphous Zr₇₈P₂₂", "nominal_atomic_percent": {"P": 22.0, "Zr": 78.0}, "how_its_cells_were_made": "The learned potential PET-MAD-S 1.6 cooled 6 melts of about 100 atoms (starting temperature 2300 to 2600 K) at 26 to 28 K/ps, with its pressure corrected to DFT's, to 45% of their starting temperature, and then to 300 K in a few ps. VASP, in r²SCAN at one k-point, without spin, then relaxed each glass's atoms and volume at 0 K. So fast a quench leaves more disorder than a real glass has, and the composition may really crystallise or unmix.", "cell": "Number 2 of 6. One cell's values scatter about the glass's.", "atoms_in_the_cell": {"P": 22, "Zr": 78}, "structure": {"method": "A learned potential's quench, relaxed in r²SCAN by VASP.", "cubic_cell_side_angstrom": 12.744, "positions_angstrom": {"P": [[9.13, 8.0, 9.34], [10.7, 1.77, 11.82], [5.91, 4.54, 11.63], [11.22, 0.43, 3.77], [7.42, 11.62, 9.05], [3.83, 4.21, 2.48], [1.35, 9.09, 10.81], [10.37, 4.6, 7.81], [9.32, 5.2, 12.34], [5.41, 8.69, 10.68], [10.52, 7.89, 3.84], [10.19, 10.67, 12.45], [1.41, 9.03, 1.84], [7.16, 9.98, 4.08], [1.09, 0.06, 1.71], [1.87, 5.38, 12.2], [7.76, 6.18, 5.24], [7.75, 0.59, 1.25], [0.95, 1.17, 9.78], [4.41, 2.17, 7.39], [5.17, 10.77, 0.97], [5.51, 6.48, 8.38]], "Zr": [[5.12, 8.81, 2.88], [0.97, 6.76, 9.63], [8.49, 3.03, 6.81], [4.01, 6.38, 10.95], [11.19, 7.38, 7.77], [8.08, 7.67, 3.0], [0.91, 1.01, 4.48], [0.35, 7.36, 0.06], [3.16, 6.73, 1.5], [0.23, 4.78, 7.57], [7.9, 10.65, 1.23], [8.49, 3.39, 10.55], [1.9, 10.98, 6.41], [0.3, 9.73, 8.44], [3.72, 3.53, 12.66], [1.75, 2.03, 7.38], [8.38, 4.06, 3.74], [3.08, 6.02, 4.53], [11.91, 4.24, 12.27], [8.11, 6.06, 7.85], [0.53, 10.86, 0.06], [7.11, 5.21, 0.96], [1.23, 4.38, 1.88], [11.34, 8.92, 10.72], [9.66, 10.66, 3.71], [2.13, 11.59, 10.17], [8.12, 9.81, 10.96], [0.31, 7.02, 3.42], [10.49, 5.7, 5.28], [3.7, 1.41, 10.03], [12.47, 12.67, 7.8], [3.53, 8.84, 8.71], [10.6, 11.9, 5.88], [3.7, 0.26, 5.26], [11.29, 9.18, 1.72], [6.65, 1.36, 8.86], [6.1, 2.53, 2.47], [5.43, 11.35, 10.94], [8.57, 0.14, 11.35], [0.69, 4.07, 4.85], [11.29, 3.05, 3.0], [9.84, 10.39, 8.34], [3.61, 3.17, 4.95], [9.08, 2.83, 0.94], [10.81, 0.04, 1.19], [6.67, 9.09, 8.32], [10.51, 5.8, 1.95], [6.2, 1.88, 12.07], [3.02, 1.69, 2.38], [5.96, 12.24, 3.11], [5.45, 3.96, 9.3], [8.72, 1.08, 3.71], [1.69, 3.76, 10.12], [0.12, 10.96, 3.39], [4.67, 11.93, 8.01], [11.53, 2.65, 9.44], [11.91, 9.23, 5.58], [5.74, 5.67, 3.45], [3.22, 5.2, 7.75], [9.25, 7.85, 0.01], [11.25, 2.41, 6.07], [6.31, 1.57, 5.52], [3.35, 9.33, 12.46], [7.26, 6.58, 10.68], [3.01, 11.2, 2.66], [6.21, 8.15, 0.37], [0.68, 1.54, 12.34], [3.47, 0.01, 0.08], [1.31, 7.5, 6.57], [4.91, 10.25, 5.74], [8.75, 8.65, 5.94], [7.56, 11.64, 6.31], [5.9, 4.47, 6.31], [10.63, 5.85, 10.18], [2.59, 8.88, 4.37], [11.52, 12.22, 10.59], [9.52, 0.67, 8.21], [5.51, 7.48, 5.9]]}}, "density": {"method": "The volume that VASP's r²SCAN gave after the learned potential's quench.", "known_error": "Against 31 measured amorphous metals it was 3% high on average, and its root-mean-square error in a change was 9%.", "g_per_cm3": 6.26}, "resistivity": {"method": "Calculated by the Kubo–Greenwood formula, in r²SCAN without spin, by our plane-wave PAW DFT code, at 500 eV on a shifted 3×3×3 mesh. The formula's delta function is broadened to a half-width of 0.1 eV at 1/e of its height. The conductivity is averaged over the axes. The structure is VASP's relaxed one, with no thermal motion, so the temperature enters only by the Fermi function. Spin–orbit coupling, localisation beyond the cell, and a real sample's impurities, voids and surfaces are left out.", "known_error": "It narrowly missed our bar on 93 measured amorphous metals with under 40% of Mn, Fe and Co. It was about 10% low on average, and the root-mean-square error of the logarithm was 26% (32% among films), against 53% for one constant. By a split made afterwards, the 71 that are based on transition metals give 21% against 28%, with 83% of clearly different pairs in the right order, where our bar is 85%. All ten that measure over 300 µΩ cm came out at 0.4 to 0.7 of that. Only one of the 93 held nitrogen, and none was a boride or phosphide of an early transition metal.", "cautions": ["Some of these results are doubtful; see the notes after them."], "at_300_k_microohm_cm": 201.0, "at_other_broadenings_microohm_cm": {"0.05 eV": 201.0, "0.2 eV": 186.0, "0.4 eV": 173.0}, "notes_on_the_results": {"cautions": ["In this cell, the program found no broadening at which the conductivity is level at 300 K.", "The ten checked alloys that were calculated at over 200 µΩ cm came out at 0.5 to 1.4 of their measured values, and mostly too low."]}}, "density_of_states": {"method": "Our sums over the same levels, in r²SCAN without spin, by our plane-wave PAW DFT code, each broadened by exp(−x²/s²) with s = 0.15 eV, and counting both spins.", "known_error": "It wasn't checked against measurements. A measured Sommerfeld coefficient is larger than the bare one, by the electrons' coupling to vibrations and spins.", "at_the_fermi_level_per_ev_and_atom": 0.81}, "run_times": ["r²SCAN ground state and Kubo–Greenwood sums in our DFT code (100 atoms): 313 s on 16 vCPUs (AMD EPYC)."]}